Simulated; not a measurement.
{"formula": "Li2GeF6", "space_group": "P321", "property": "effective masses", "method": {"name": "r²SCAN without spin–orbit coupling or phonons, as the bare bands' conductivity masses, averaged over each edge's carriers at 300 K", "program": "The DFT code and BoltzTraP2 26.3.1", "known_error": "We have no test on bands as narrow as its holes', whose masses depend strongly on the functional, and whose real carriers often hop as small polarons, while in our tests the electrons' masses of 12 semiconductors were 8% off HSE06's."}, "notes": ["A carrier's mass is the harmonic mean over directions.", "The distance to the next band is the least at one k-point, among the states within 0.1 eV of the edge.", "The remaining notes are on the crystal's structure and ground state.", "The gap of a halide in r²SCAN is typically 25 to 35% too narrow, by our tests."], "values": {"electron_mass_mₑ": 0.84, "electron_masses_by_direction_mₑ": {"in the ab plane": 0.81, "along c": 0.9}, "electron_density_of_states_mass_mₑ": 0.82, "effective_density_of_conduction_states_at_300_K_per_cm3": 1.9e+19, "conduction_bottom_at": "Γ", "distance_to_the_next_conduction_band_eV": 1.15, "hole_mass_mₑ": 22, "hole_masses_by_direction_mₑ": {"in the ab plane": 29, "along c": 15}, "hole_density_of_states_mass_mₑ": 32, "effective_density_of_valence_states_at_300_K_per_cm3": 4.6e+21, "valence_top_at": "Γ", "distance_to_the_next_valence_band_eV": 0.0}, "structure": {"cell": {"a": 8.371, "c": 4.566}, "sites": [["Li", "3e", 0.3664, 0, 0], ["Li", "3f", 0.7012, 0, 0.5], ["Ge", "1a", 0, 0, 0], ["Ge", "2d", "1/3", "2/3", 0.4908], ["F", "6g", 0.0968, 0.2053, 0.2216], ["F", "6g", 0.1288, 0.5788, 0.2676], ["F", "6g", 0.2235, 0.4611, 0.7132]], "relaxed_in": "r²SCAN", "starting_structure": "a measured one from the Crystallography Open Database"}, "ground_state": {"method": "r²SCAN", "program": "dft", "energy_above_hull_meV_per_atom": 0, "magnetic_order": "none"}, "run_times": {"this_property": ["r²SCAN single point with band energies, 5 runs (27 atoms, 36 k-points): from 11 s (bands at 31 k-points) to 48 s (bands at 320 k-points) on 16 vCPUs (AMD EPYC), summing to 2.4 min.", "BoltzTraP2, band interpolation and Boltzmann transport (27 atoms, 13 bands, 216 irreducible k-points): 7 s on 4 vCPUs (AMD EPYC).", "Together these used 39 vCPU-minutes."]}}